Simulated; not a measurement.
{"formula": "CrRh3", "space_group": "P6_3/mmc", "property": "plasma frequency and Fermi velocity", "method": {"name": "r²SCAN", "program": "The DFT code and BoltzTraP2 26.3.1", "known_error": "In our tests on 28 metals, its plasma frequencies missed the measured ones by 13% in the median and were mostly too high, most of all in the magnets Fe and FeSn, at 1.7 and 2.6 times the measured."}, "notes": ["BoltzTraP2 interpolated the bands from 2214 irreducible k-points. The sums over the Fermi surface are at 300 K, without spin–orbit coupling. The plasma frequency is Drude's, unscreened. All electrons are taken to have one mean free path λ, which isn't calculated. Correlations that make electrons heavier are left out.", "These are the figures of the magnetic order that is given, and can change much with that order.", "The remaining notes are on the crystal's structure and ground state.", "r²SCAN puts the magnetic metals Cr, Fe and Co too low in energy beside many of their compounds, so one that has been made can seem unstable, most of all where that element is among its competing phases.", "r²SCAN can give a metal moments that are too large, or that the real one lacks, and can choose the wrong order."], "caution": "The crystal's structure or ground state is in some doubt; see the notes after the results.", "structure": {"cell": {"a": 5.39, "c": 4.294}, "sites": [["Cr", "2c", "1/3", "2/3", 0.25], ["Rh", "6h", 0.8319, 0.6638, 0.25]], "relaxed_in": "r²SCAN", "starting_structure": "a calculated one from the Alexandria database"}, "values": {"plasma_frequency_eV": 4.57, "rms_fermi_velocity_1e5_m_per_s": 3.27, "resistivity_times_mean_free_path_1e-16_ohm_m2": 8.52, "lowest_plasma_frequency_eV": 3.85, "highest_plasma_frequency_eV": 4.89, "resistivity_times_mean_free_path_along_best_axis_1e-16_ohm_m2": 7.64, "resistivity_times_mean_free_path_along_worst_axis_1e-16_ohm_m2": 11.1}, "ground_state": {"method": "r²SCAN", "program": "dft", "energy_above_hull_meV_per_atom": 25, "magnetic_order": "antiferromagnetic"}, "notes_on_the_results": {"notes": ["The plasma frequency is 4.89 eV in the ab plane and 3.85 along c, with a root mean square of 4.57. On their own k-mesh, these sums have 1.01 states per eV and atom at the Fermi level.", "The resistivity times λ is 7.64 × 10⁻¹⁶ Ω m² in the ab plane and 11.1 along c, with a harmonic mean of 8.52.", "The remaining notes are on the crystal's structure and ground state.", "The crystal lies 25 meV per atom above another structure of this formula, one from the Materials Project in space group Pm-3m.", "In its magnetic order, a distortion shifts atoms by up to 0.02 Å, which is averaged out in the structure that is given."]}, "run_times": {"this_property": ["r²SCAN single point with band energies, 23 runs (16 atoms, 450 k-points, spin-polarised): from 22 s (bands at 54 k-points) to 62 s (bands at 276 k-points) on 16 vCPUs (AMD EPYC), summing to 16 min.", "BoltzTraP2, band interpolation and Boltzmann transport, 5 runs (16 atoms): from 7 s (42 bands, 54 irreducible k-points) to 47 s (42 bands, 2,214 irreducible k-points) on 4 vCPUs (AMD EPYC), summing to 88 s.", "Together these used 4.3 vCPU-hours."]}}